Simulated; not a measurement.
{"series": "XPS lines: the passivants of one O vacancy (at O191, a vacancy of O) in a stack of monoclinic HfO₂(001) on amorphous SiO₂, by the passivant", "what_changes": "the passivant. The atom with the hole differs too, as each member says", "about": "These values are gathered from the members' own records, and the series may have further members that aren't given here. A pair of members is compared in the methods that have both. The methods disagree on it if two put it in opposite orders, each by more than any stated margin, and it's otherwise too close to tell if one is within that margin. Signs are counted likewise. A percentage is null where the mean size is within the margin. Agreement between methods doesn't show that they're right.", "quantities": [{"quantity": "the change that the defect makes in an atom's O 1s binding energy, in eV, with the defect in charge 0", "methods_and_checks": ["XPS binding energies by ΔSCF in VASP 6.6.1, with plane waves to 420 eV and PAW potentials, in the screened hybrid HSE06, the meta-GGA r²SCAN and the GGA PBEsol, each self-consistent. A binding energy is the total energy with one core electron taken from one atom, less the ground state's, with the atoms held. The valence electrons relax about the hole. The hole is spherical and has no spin, and the other core electrons are frozen, so there are no multiplets, spin–orbit splittings, satellites or widths. The structures were relaxed beforehand in our DFT code's HSE06. The runs have the one k-point (¼, ¼, ¼). The electron leaves the cell, and the hole's periodic images are removed by this study's own solution of Komsa and Pasquarello's model, with the layers' calculated optical permittivities. That leaves a lone hole at its nearest interface, with the thick layer on each side going on for ever, and with any layer of under 8.5 Å between them as it is. No layer has free carriers. The defect has the lowest form that a search found near its site, from starts that were built by rule or proposed by learned potentials. It's named as it was built, and its bonds show what it became. Only a few of the added and near atoms have a hole. Most near ones were picked for a bond to an added atom or for the largest change of their potential in our DFT code, so they aren't typical. Each charge has the spin that a search for lower electronic states found in our DFT code, and keeps it with the hole. Of the charges that stayed at the defect, those given are up to three that HSE06 has lowest as the Fermi level crosses the gap of monoclinic HfO₂, with the one at its top, and the neutral one of a bare O vacancy. None under −4 was tried, and those over +4 only for some impurities and added protons. The defect's own images are removed by that model too, with static permittivities, and its cell is lined up with the clean stack at the far atoms. Each binding energy is calculated as a difference from the same line in a gas, and put on an absolute scale by the measured O 1s at 539.9 eV in H₂O (as given in Huang, J. Chem. Theory Comput., 20, 7990, 2024). A shift uses no measured value. The valence edge of monoclinic HfO₂ is its bulk's, at the layer's middle in the clean stack, in each functional's own bands, and a crystal's includes spin–orbit coupling. Its distance from this cell's last filled level is our DFT code's, with r²SCAN's for PBEsol. A measurement from the Fermi level is higher by that level's height over the edge. Against measurements, this study's HSE06 values (r²SCAN's at metals) were off on average by 0.32 eV (28.4%) in 55 shifts of atoms at interfaces or defects (with the right sign in 50 of the 51 of 0.3 eV or more), 0.33 eV (12.1%) in 16 shifts between layers (with the right sign in 16 of the 16 of 0.3 eV or more) and 0.42 eV (42% of a typical shift of 1 eV) in 38 lines counted from another element's or from a metal's Fermi level. Our marks are 25% with nine right signs in ten for each of the first two groups, and 0.5 eV for the third. By those, the first misses. Without GeO₂'s values, whose miss led us to change Ge's PAW file, the first group was 0.29 eV (26.6%) off, and the first misses. 49 more measured values have no calculated one. A measured peak's assignment to a bonding is itself often inferred, and some were measured on another shell, as Ga's and Ge's 3d. Of the shifts in the first two groups, O's 12 were 0.50 eV (32.1%) off. As a test of the frozen core, HSE06's shifts between gas molecules were set against all-electron ΔSCF in PySCF: O 1s was, on average over 15 shifts, 0.02 eV (1%) off. Each value is one atom's, in one small model, and atoms of one bonding differ by a few tenths of an eV in a glass. The core is frozen but for the hole."], "members": [{"member": "a vacancy of O, with 2 Al in place of 2 Hf beside it (built at O191, Hf44 and Hf49), 1.3 Å into the monoclinic HfO₂ from interface 1: O124, bonded to the added Al, with bonds to two Hf and one Al", "HSE06": -0.08, "r²SCAN": -0.07, "PBEsol": -0.1}, {"member": "a vacancy of O, with 2 Al in place of 2 Hf beside it (built at O191, Hf44 and Hf49), 1.3 Å into the monoclinic HfO₂ from interface 1: O149, 3.2 Å from the defect's centre, with bonds to one Hf and one Si", "HSE06": -0.68, "r²SCAN": -0.66, "PBEsol": -0.65}, {"member": "a vacancy of O, with 2 La in place of 2 Hf beside it (built at O191, Hf44 and Hf49), 0.9 Å into the monoclinic HfO₂ from interface 1: O124, bonded to the added La, with bonds to two Hf and one La", "note": "With the defect in charge 0, 6 bonds beyond the defect's own atoms have formed or broken, so the changes include a rearrangement of the stack.", "HSE06": -0.06, "r²SCAN": -0.06, "PBEsol": -0.05}, {"member": "a vacancy of O, with 2 La in place of 2 Hf beside it (built at O191, Hf44 and Hf49), 0.9 Å into the monoclinic HfO₂ from interface 1: O255, 4.7 Å from the defect's centre, with bonds to two Hf and one Si", "note": "With the defect in charge 0, 6 bonds beyond the defect's own atoms have formed or broken, so the changes include a rearrangement of the stack.", "PBEsol": 0.09}]}, {"quantity": "the change that the defect makes in an atom's O 1s binding energy, in eV, with the defect in charge −2", "methods_and_checks": ["XPS binding energies by ΔSCF in VASP 6.6.1, with plane waves to 420 eV and PAW potentials, in the screened hybrid HSE06, the meta-GGA r²SCAN and the GGA PBEsol, each self-consistent. A binding energy is the total energy with one core electron taken from one atom, less the ground state's, with the atoms held. The valence electrons relax about the hole. The hole is spherical and has no spin, and the other core electrons are frozen, so there are no multiplets, spin–orbit splittings, satellites or widths. The structures were relaxed beforehand in our DFT code's HSE06. The runs have the one k-point (¼, ¼, ¼). The electron leaves the cell, and the hole's periodic images are removed by this study's own solution of Komsa and Pasquarello's model, with the layers' calculated optical permittivities. That leaves a lone hole at its nearest interface, with the thick layer on each side going on for ever, and with any layer of under 8.5 Å between them as it is. No layer has free carriers. The defect has the lowest form that a search found near its site, from starts that were built by rule or proposed by learned potentials. It's named as it was built, and its bonds show what it became. Only a few of the added and near atoms have a hole. Most near ones were picked for a bond to an added atom or for the largest change of their potential in our DFT code, so they aren't typical. Each charge has the spin that a search for lower electronic states found in our DFT code, and keeps it with the hole. Of the charges that stayed at the defect, those given are up to three that HSE06 has lowest as the Fermi level crosses the gap of monoclinic HfO₂, with the one at its top, and the neutral one of a bare O vacancy. None under −4 was tried, and those over +4 only for some impurities and added protons. The defect's own images are removed by that model too, with static permittivities, and its cell is lined up with the clean stack at the far atoms. Each binding energy is calculated as a difference from the same line in a gas, and put on an absolute scale by the measured O 1s at 539.9 eV in H₂O (as given in Huang, J. Chem. Theory Comput., 20, 7990, 2024). A shift uses no measured value. The valence edge of monoclinic HfO₂ is its bulk's, at the layer's middle in the clean stack, in each functional's own bands, and a crystal's includes spin–orbit coupling. Its distance from this cell's last filled level is our DFT code's, with r²SCAN's for PBEsol. A measurement from the Fermi level is higher by that level's height over the edge. Against measurements, this study's HSE06 values (r²SCAN's at metals) were off on average by 0.32 eV (28.4%) in 55 shifts of atoms at interfaces or defects (with the right sign in 50 of the 51 of 0.3 eV or more), 0.33 eV (12.1%) in 16 shifts between layers (with the right sign in 16 of the 16 of 0.3 eV or more) and 0.42 eV (42% of a typical shift of 1 eV) in 38 lines counted from another element's or from a metal's Fermi level. Our marks are 25% with nine right signs in ten for each of the first two groups, and 0.5 eV for the third. By those, the first misses. Without GeO₂'s values, whose miss led us to change Ge's PAW file, the first group was 0.29 eV (26.6%) off, and the first misses. 49 more measured values have no calculated one. A measured peak's assignment to a bonding is itself often inferred, and some were measured on another shell, as Ga's and Ge's 3d. Of the shifts in the first two groups, O's 12 were 0.50 eV (32.1%) off. As a test of the frozen core, HSE06's shifts between gas molecules were set against all-electron ΔSCF in PySCF: O 1s was, on average over 15 shifts, 0.02 eV (1%) off. Each value is one atom's, in one small model, and atoms of one bonding differ by a few tenths of an eV in a glass. The core is frozen but for the hole."], "members": [{"member": "a vacancy of O, with 2 Al in place of 2 Hf beside it (built at O191, Hf44 and Hf49), 1.3 Å into the monoclinic HfO₂ from interface 1: O124, bonded to the added Al, with bonds to two Hf and one Al", "note": "With the defect in charge −2, 4 bonds beyond the defect's own atoms have formed or broken, so the changes include a rearrangement of the stack."}, {"member": "a vacancy of O, with 2 Al in place of 2 Hf beside it (built at O191, Hf44 and Hf49), 1.3 Å into the monoclinic HfO₂ from interface 1: O149, 3.2 Å from the defect's centre, with bonds to one Hf and one Si", "note": "With the defect in charge −2, 4 bonds beyond the defect's own atoms have formed or broken, so the changes include a rearrangement of the stack."}, {"member": "a vacancy of O, with 2 La in place of 2 Hf beside it (built at O191, Hf44 and Hf49), 1.0 Å into the monoclinic HfO₂ from interface 1: O124, bonded to the added La, with bonds to two Hf and one La", "note": "With the defect in charge −2, 6 bonds beyond the defect's own atoms have formed or broken, so the changes include a rearrangement of the stack."}, {"member": "a vacancy of O, with 2 La in place of 2 Hf beside it (built at O191, Hf44 and Hf49), 1.0 Å into the monoclinic HfO₂ from interface 1: O255, 4.7 Å from the defect's centre, with bonds to two Hf and one Si", "note": "With the defect in charge −2, 6 bonds beyond the defect's own atoms have formed or broken, so the changes include a rearrangement of the stack."}]}]}